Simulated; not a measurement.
{"property": "core-level binding energies and their shifts (XPS)", "surface": "bare NiSi(010), in the setting Pnma, whose b is the shortest axis", "species": "benzotriazole (benzotriazole), adsorbed whole. 2 of its N are each bonded to 1 Si of the surface; 1 of its N is bonded to 1 Ni of the surface.", "structure_from": "r²SCAN+rVV10 in our DFT code relaxed it, after a search with a learned potential. It's the lowest structure found in which the adsorbate stays whole, and its reactions, which may lead lower, weren't searched for. In that functional it lies at -2.07 eV from the clean slab and the free adsorbate.", "series": ["Core levels after adsorption of aromatic rings on bare NiSi(010), in the setting Pnma, whose b is the shortest axis, changing the ring", "Core levels after adsorption of benzotriazole on bare silicides and aluminides, changing the compound"], "slab": "The slab was cut from the bulk crystal, with 5 atomic layers. The lowest 2 are held at the bulk's places. Here its cell has 40 Ni, 40 Si, 6 C, 3 N and 5 H in all, on 1.13 nm², which makes 0.89 of the added species per nm². This five-layer slab takes a (1×2) distortion of up to 0.5 Å, which is calculated and not a measured one, and an adsorbate can change it. The clean face is metastable, as a rearranged form of a slab of 80 atoms lies about 0.1 eV lower in r²SCAN+rVV10.", "definition": "A binding energy is the energy that takes one electron out of that atom's core shell, with the other electrons relaxed and the nuclei held, as in the main line of an X-ray photoelectron spectrum (XPS). It counts from the Fermi level. For a shift from a gas, the clean face's work function is added. A shift is this line less the other, so that a positive one is a higher binding energy. Its initial-state part is the change in the depth of the shell's Kohn–Sham level without a hole, and its final-state part is the rest, which is negative where the hole is better screened. Satellites, multiplets and vibrations are left out.", "method": "Plane-wave PAW DFT in VASP 6.6.1, in r²SCAN, RPBE and PBEsol, all on that one structure, with a cutoff of 450 eV, real-space projectors, Gaussian smearing of 0.15 eV, a shifted 3×3 mesh, and the Coulomb kernel cut off across the vacuum. The PAW files are Ni, Si_GW, C, N_GW and H. Each energy is the difference of two self-consistent total energies, with and without the hole (ΔSCF). The hole is spherical and has no spin, and the rest of the core is frozen. The runs have no spin. The electron goes to the Fermi level. Our own classical correction, for a charge and its mirror image with the calculated dipole, takes out the repulsion of the hole's periodic images. Charges are Bader's, from critic2, and count the hole's own. They're only a rough guide to a shift, since a hole makes its atom's basin swell, and the border between two atoms of one element moves easily. So a species' gain of Bader electrons overstates what the hole draws from the slab, most of all where its atom is bonded to the surface. A bond here is a distance within about 0.4 Å of the sum of two covalent radii.", "scale": "The calculation gives only differences, so each functional is made to match one measured line of each element, which no shift depends on: N 1s at 405.52 eV in NH3 gas (as given by Jana and Herbert, 2023); C 1s at 290.84 eV in CH4 gas (as given by Wang and Chong, 2025); Ni 2p3/2 at 852.8 eV from the Fermi level in NiAl (as given by Hsu et al., 1988); Si 2p3/2 at 107.1 eV in SiH4 gas (our estimate from the 107.3 eV that Ozaki et al., 2016 give for Si 2p, which we take for the doublet's centre).", "known_errors": "Our lab check was on faces of metals, clean and with atoms or small molecules. r²SCAN missed 19 measured shifts of the substrate's own top atoms by 0.07 eV on average, or 20% of their mean size (RPBE by 0.06 eV and PBEsol by 0.06 eV), and by 0.1 at most, and had the right sign in 15 of the 15 of 0.2 eV or more. It missed 34 binding energies by 0.20 eV on average, or 0.05% (RPBE by 0.26 eV and PBEsol by 0.27 eV), and by 0.7 at most. In a change of those from one species or surface to another it missed by 0.29 eV, or 23% of the changes' mean size. That met our own marks. It had no case like this one, with such a species on this sort of substrate, so these values' errors may be larger. The scale of Ni is set in a metallic crystal, and carries over to other materials less well. On such scales r²SCAN's binding energies of gases were off from measurements by -0.1 to +0.1 eV for Sn, -1.2 to -0.3 eV for Ti, -1.1 to -0.3 eV for Cr, +0.3 to +0.4 eV for Fe and +0.2 to +0.9 eV for Co (at most 0.3%), and no other element was tested. A distance between such a line and another element's has that error too, and shifts between like compounds should be surer. On the molecules by which we chose the PAW files, r²SCAN's shifts differed on average from those of all-electron PySCF, whose whole core relaxes, by 0.04 eV for N (1%; 8 molecules; 0.02 eV in the final-state part alone), 0.05 eV for C (1%; 10 molecules; 0.03 eV in the final-state part alone), 0.08 eV for Ni (8%; 3 molecules; 0.23 eV in the final-state part alone) and 0.18 eV for Si (7%; 6 molecules; 0.11 eV in the final-state part alone). In tests on Al, Cu or Ru, a line moved by 0.02 eV on average and 0.07 at most with the holes twice as far apart, at the same coverage (6 holes, in PBEsol); by 0.01 eV on average and 0.02 at most with a finer k-mesh (6 holes, in PBEsol); by 0.04 eV on average and 0.14 at most with a cutoff of 600 eV and exact projectors (6 holes, in r²SCAN). At the top of a tall species the holes' distance moved one by 0.11 eV. No thicker slab of a metal was tested. No shift of a surface species from a free molecule was checked against measurements, and such a one also has the error of the face's vacuum level. The lines are for this coverage, and include the field of the species in the other cells. In three PBEsol tests outside metals, a quarter of the coverage moved a line by 0.14 to 0.37 eV, or 14 to 27% of the species' change to the vacuum level. A line also depends on its structure: bonds 0.02 Å shorter moved one molecule's Hf 4f by 0.22 eV.", "substrate": {"about": "Its own lines are of a hole in a supercell of 96 atoms of the bulk crystal, at the slab's calculated lattice. The scales' crystals have lattices of their own, so even a pure metal's line can differ a little from the one that sets its scale.", "binding_energy_eV": {"Ni 2p3/2": {"r²SCAN": 853.74, "RPBE": 853.68, "PBEsol": 853.66}, "Si 2p3/2": {"r²SCAN": 99.57, "RPBE": 99.68, "PBEsol": 99.77}}, "clean_face's_work_function_eV": {"r²SCAN": 4.72, "RPBE": 4.54, "PBEsol": 4.73}, "work_function_with_the_species_in_r²SCAN_eV": 4.07}, "lines": [{"line": "N 1s", "atom": "N1", "which_is": "N in benzotriazole, bonded to 2 N, and to Si of the surface", "atoms_like_it_with_itself": 1, "bond_lengths_ang": {"N": [1.42, 1.48], "surface Si": [1.85]}, "height_over_the_clean_face's_outermost_heavy_atom_ang": 1.5, "binding_energy_eV": {"r²SCAN": 399.46, "RPBE": 399.45, "PBEsol": 399.64}, "shifts": [{"from": "free benzotriazole's N bonded to 2 N", "eV": {"r²SCAN": -1.97, "RPBE": -2.01, "PBEsol": -1.85}, "initial-state_part_in_r²SCAN_eV": 0.89, "final-state_part_in_r²SCAN_eV": -2.86}], "in_r²SCAN": {"bader_charge_without_and_with_the_hole_e": [-0.66, -0.67], "species'_gain_of_bader_electrons_with_the_hole": 0.64, "correction_for_the_hole's_images_already_included_eV": -0.01}}, {"line": "C 1s", "atom": "C2", "which_is": "C in benzotriazole, bonded to 2 C and N", "atoms_like_it_with_itself": 2, "bond_lengths_ang": {"C": [1.39, 1.39], "N": [1.4]}, "height_over_the_clean_face's_outermost_heavy_atom_ang": 2.5, "binding_energy_eV": {"r²SCAN": 285.53, "RPBE": 285.47, "PBEsol": 285.6}, "shifts": [{"from": "free benzotriazole's C bonded to N and 2 C (the one at 291.17 eV in r²SCAN, 1.38, 1.40 and 1.41 Å from its heavy neighbours)", "eV": {"RPBE": -1.03, "PBEsol": -0.96}, "initial-state_part_in_r²SCAN_eV": 1.26, "final-state_part_in_r²SCAN_eV": -2.18}], "in_r²SCAN": {"bader_charge_without_and_with_the_hole_e": [0.34, -0.87], "species'_gain_of_bader_electrons_with_the_hole": 0.61, "correction_for_the_hole's_images_already_included_eV": -0.04}}, {"line": "N 1s", "atom": "N3", "which_is": "N in benzotriazole, bonded to C and N, and to Si of the surface", "atoms_like_it_with_itself": 1, "bond_lengths_ang": {"C": [1.4], "N": [1.42], "surface Si": [1.8]}, "height_over_the_clean_face's_outermost_heavy_atom_ang": 1.6, "binding_energy_eV": {"r²SCAN": 399.13, "RPBE": 399.14, "PBEsol": 399.31}, "shifts": [{"from": "free benzotriazole's N bonded to N and C", "eV": {"r²SCAN": -1.33, "RPBE": -1.37, "PBEsol": -1.22}, "initial-state_part_in_r²SCAN_eV": 1.65, "final-state_part_in_r²SCAN_eV": -2.98}], "in_r²SCAN": {"bader_charge_without_and_with_the_hole_e": [-1.1, -1.04], "species'_gain_of_bader_electrons_with_the_hole": 0.6, "correction_for_the_hole's_images_already_included_eV": -0.01}}, {"line": "N 1s", "atom": "N4", "which_is": "N in benzotriazole, bonded to H, C and N, and to Ni of the surface", "atoms_like_it_with_itself": 1, "bond_lengths_ang": {"H": [1.02], "C": [1.43], "N": [1.48], "surface Ni": [2.13]}, "height_over_the_clean_face's_outermost_heavy_atom_ang": 1.8, "binding_energy_eV": {"r²SCAN": 400.4, "RPBE": 400.4, "PBEsol": 400.52}, "shifts": [{"from": "free benzotriazole's N bonded to H, C and N", "eV": {"r²SCAN": -1.81, "RPBE": -1.84, "PBEsol": -1.72}, "initial-state_part_in_r²SCAN_eV": 0.91, "final-state_part_in_r²SCAN_eV": -2.72}], "in_r²SCAN": {"bader_charge_without_and_with_the_hole_e": [-0.85, -0.97], "species'_gain_of_bader_electrons_with_the_hole": 0.61, "correction_for_the_hole's_images_already_included_eV": -0.02}}, {"line": "C 1s", "atom": "C5", "which_is": "C in benzotriazole, bonded to H and 2 C", "atoms_like_it_with_itself": 4, "bond_lengths_ang": {"H": [1.08], "C": [1.39, 1.39]}, "height_over_the_clean_face's_outermost_heavy_atom_ang": 3.8, "binding_energy_eV": {"r²SCAN": 284.51, "RPBE": 284.48, "PBEsol": 284.54}, "shifts": [{"from": "free benzotriazole's C bonded to H and 2 C (the one at 290.48 eV in r²SCAN, 1.38 and 1.41 Å from its heavy neighbours)", "eV": {"r²SCAN": -1.25, "RPBE": -1.35, "PBEsol": -1.29}, "initial-state_part_in_r²SCAN_eV": 0.66, "final-state_part_in_r²SCAN_eV": -1.91}], "in_r²SCAN": {"bader_charge_without_and_with_the_hole_e": [-0.07, -1.25], "species'_gain_of_bader_electrons_with_the_hole": 0.62, "range_of_the_like_atoms'_initial-state_shifts_from_this_one_eV": [-0.02, 0.22], "correction_for_the_hole's_images_already_included_eV": -0.08}}, {"line": "Ni 2p3/2", "atom": "Ni6", "which_is": "surface Ni bonded to 4 Si, and to N of the species", "atoms_like_it_with_itself": 1, "bond_lengths_ang": {"Si": [2.25, 2.26, 2.31, 2.37], "species N": [2.13]}, "height_over_the_clean_face's_outermost_heavy_atom_ang": 0.1, "binding_energy_eV": {"r²SCAN": 852.91, "RPBE": 852.88, "PBEsol": 852.89}, "shifts": [{"from": "the substrate's own line", "eV": {"r²SCAN": -0.83, "RPBE": -0.8, "PBEsol": -0.78}, "initial-state_part_in_r²SCAN_eV": -0.78, "final-state_part_in_r²SCAN_eV": -0.05}], "in_r²SCAN": {"bader_charge_without_and_with_the_hole_e": [-0.29, 0.05], "correction_for_the_hole's_images_already_included_eV": 0.0}}, {"line": "Si 2p3/2", "atom": "Si7", "which_is": "surface Si bonded to 4 Ni and Si, and to N of the species", "atoms_like_it_with_itself": 2, "bond_lengths_ang": {"Ni": [2.25, 2.32, 2.39, 2.44], "Si": [2.55], "species N": [1.8]}, "height_over_the_clean_face's_outermost_heavy_atom_ang": 0.0, "binding_energy_eV": {"r²SCAN": 99.62, "RPBE": 99.7, "PBEsol": 99.8}, "shifts": [{"from": "the substrate's own line", "eV": {"r²SCAN": 0.05, "RPBE": 0.02, "PBEsol": 0.04}, "initial-state_part_in_r²SCAN_eV": -0.06, "final-state_part_in_r²SCAN_eV": 0.11}], "in_r²SCAN": {"bader_charge_without_and_with_the_hole_e": [0.95, 0.27], "range_of_the_like_atoms'_initial-state_shifts_from_this_one_eV": [0.0, 0.12], "correction_for_the_hole's_images_already_included_eV": 0.0}}], "agreement_of_the_functionals": {"shifts_whose_sign_they_agree_on": 6, "shifts_whose_sign_they_disagree_on": 0, "other_shifts_within_0.1_eV_of_zero_in_one_or_more": 1, "their_mean_span": "0.10 eV, or 9% of the shifts' mean size"}, "clean_face's_top_atoms'_binding_energies_in_r²SCAN_eV": ["Si bonded to 4 Ni and Si, 0.0 Å deep: 98.99", "Ni bonded to 4 Si, 0.0 Å deep: 852.90", "Si bonded to 5 Ni, 0.0 Å deep: 99.49", "Ni bonded to 5 Si, 0.1 Å deep: 852.82", "Ni bonded to 6 Si, 1.4 Å deep: 853.49", "Si bonded to 6 Ni and Si, 1.7 Å deep: 99.35", "Ni bonded to 6 Si, 2.0 Å deep: 853.55"], "structure": {"about": "In Å, with z along the outward normal. The atoms with lines are numbered, and the rest of the species and the slab's nearest atoms follow.", "cell_ang": [[10.179, 0.0, 0.0], [0.0, 11.095, 0.0], [0.0, 0.0, 22.0]], "atoms": ["N1 0.00 0.00 0.00", "C2 1.80 0.95 0.96", "N3 0.78 1.19 0.05", "N4 0.96 -1.07 0.34", "C5 3.71 1.29 2.34", "Ni6 1.90 -1.93 -1.37", "Si7 1.00 2.14 -1.47", "C 3.78 -0.08 2.59", "C 2.88 -0.97 2.00", "C 1.90 -0.42 1.20", "C 2.72 1.83 1.52", "H 4.43 1.95 2.80", "H 4.56 -0.47 3.23", "H 2.96 -2.04 2.14", "H 0.42 -1.81 0.79", "H 2.66 2.89 1.33", "Si -1.17 -0.44 -1.37", "Ni -0.61 3.71 -1.54", "Si 3.67 -0.56 -1.61", "Si 2.92 -2.91 -3.13", "Si 0.50 -1.10 -3.01", "Ni -0.44 1.15 -2.99", "Si 1.24 -4.20 -1.54", "Ni 1.96 4.32 -1.62", "Ni 2.09 0.54 -2.96", "Si 3.00 2.73 -2.93", "Ni -0.55 -2.74 -1.67", "Ni 4.60 -2.65 -1.62", "Si 0.42 4.63 -3.23", "Si 1.17 1.68 -4.73", "Ni 2.04 -1.51 -4.76", "Si -2.05 2.77 -2.98", "Ni 4.51 3.59 -1.51"]}, "run_times": ["the ground state of a slab in VASP, in PBEsol and then RPBE and then r²SCAN (94 atoms): 1,456 s on 16 vCPUs (AMD EPYC).", "a core hole of a slab in VASP, in PBEsol and then RPBE and then r²SCAN, 7 runs (94 atoms): 1,183 to 2,241 s each on 16 vCPUs (AMD EPYC, Intel Xeon)."]}